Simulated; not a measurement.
{"formula": "C12H14O6", "space_group": "C222_1", "property": "relaxed structure and formation energy", "method": {"name": "r²SCAN+rVV10", "program": "dft", "known_error": "On molecular and organic crystals with hydrogen in our tests, none with a Hubbard U, it put 14 formation energies 0.1 eV per atom below their measured enthalpies, and made volumes 5% too small, on average. Its competing phases and elements may have used any of our builds. Put on one zero, their energies agreed within 0.13 meV per atom in nine of ten, but about one magnetic run in fifty ended in another state."}, "notes": ["The hull is built from a list of measured and predicted phases of these elements, in the same method. Most of those were relaxed by a learned potential and then loosely by DFT, which in a few left the potential's cell as it was.", "The formation energy leaves out zero-point energy, which matters with so much hydrogen.", "The cohesive energy is relative to free atoms, and not to free molecules.", "An organic compound can lie far above the hull and still keep, since its bonds change only over high barriers.", "The groups are judged by their atoms' distances, and leave out bonds to metals.", "A label such as C1 counts that element's sites, in the structure's order.", "The formation energy is relative to graphite, H₂ molecules and O₂ molecules.", "Our list of phases has no other structure of this formula, so none was compared.", "In a crystal of molecules, the gap in r²SCAN+rVV10 was typically 35 to 45% narrower than by G₀W₀ in our tests."], "values": {"formation_energy_eV_per_atom": -0.424, "energy_above_hull_meV_per_atom": 196, "cohesive_energy_eV_per_atom": 4.87, "band_gap_eV": 4.17, "gap_is_direct": false, "least_direct_gap_eV": 4.2, "density_g_per_cm3": 1.51, "volume_Å3_per_atom": 8.71, "magnetic_order": "none", "covalent_groups_of_non_metals_per_formula_unit": {"C12H14O6": 1}, "dimensions_of_bonding": 0, "is_polar": false, "nearest_neighbours_Å": {"H–O": 1.0, "C–H": 1.08, "C–O": 1.23}, "neighbours": {"C1, C2 and C7": "1 H at 1.08 Å and 2 C at 1.39 to 1.40 Å (C–C–C 119 to 122°)", "C3": "1 H at 1.09 Å, 1 O at 1.42 Å and 2 C at 1.52 Å", "C4": "2 O at 1.23 and 1.31 Å (125° apart) and 1 C at 1.52 Å", "C5": "3 H at 1.09 Å and 1 C at 1.52 Å", "C6": "1 O at 1.36 Å and 2 C at 1.39 and 1.40 Å", "H1, H2, H3, H5, H6, H7 and H8": "1 C at 1.08 to 1.09 Å", "H4": "1 O at 1.00 Å, facing 1 O at 1.61 Å (O–H···O 172°)", "O1": "1 C at 1.23 Å", "O2": "1 H at 1.00 Å and 1 C at 1.31 Å", "O3": "2 C at 1.36 and 1.42 Å (119° apart)"}, "lowest_mixture_of_other_formulas": [{"formula": "H2O", "space_group": "R-3", "share_of_atoms": 0.562, "formation_energy_eV_per_atom": -1.067, "structure_is_from": "the Materials Project"}, {"formula": "C", "share_of_atoms": 0.359}, {"formula": "CH4", "space_group": "I-43m", "share_of_atoms": 0.078, "formation_energy_eV_per_atom": -0.258, "structure_is_from": "the Materials Project"}], "energy_above_that_mixture_meV_per_atom": 196}, "structure": {"cell": {"a": 4.906, "b": 11.39, "c": 19.964}, "sites": [["C", "4b", 0, 0.0177, 0.25], ["C", "4b", 0, 0.2611, 0.25], ["C", "8c", 0.0271, 0.4353, 0.6248], ["C", "8c", 0.0696, 0.3507, 0.9291], ["C", "8c", 0.1784, 0.4635, 0.408], ["C", "8c", 0.1691, 0.0791, 0.2938], ["C", "8c", 0.1762, 0.2016, 0.2926], ["H", "4b", 0, 0.3562, 0.25], ["H", "4b", 0, 0.9226, 0.25], ["H", "8c", 0.033, 0.4066, 0.4337], ["H", "8c", 0.1345, 0.1878, 0.4879], ["H", "8c", 0.1634, 0.3852, 0.6574], ["H", "8c", 0.1682, -0.0043, 0.0574], ["H", "8c", 0.1864, 0.2498, 0.8246], ["H", "8c", 0.2821, 0.4132, 0.3693], ["O", "8c", 0.0851, 0.2736, 0.5511], ["O", "8c", 0.1856, 0.1295, 0.4523], ["O", "8c", 0.1847, 0.4883, 0.837]], "relaxed_in": "r²SCAN+rVV10", "before_relaxation": {"source": "a measured one from the Crystallography Open Database", "space_group": "C222_1", "cell": {"a": 5.052, "b": 11.724, "c": 20.407}, "sites": [["C", "4b", 0, 0.0363, 0.25], ["C", "4b", 0, 0.2703, 0.25], ["C", "8c", 0.0087, 0.4229, 0.6258], ["C", "8c", 0.0884, 0.3441, 0.9279], ["C", "8c", 0.1539, 0.4777, 0.4048], ["C", "8c", 0.1613, 0.0947, 0.2932], ["C", "8c", 0.1674, 0.2134, 0.2923], ["H", "4b", 0, 0.3505, 0.25], ["H", "4b", 0, 0.9561, 0.25], ["H", "8c", 0.0345, 0.4362, 0.4334], ["H", "8c", 0.119, 0.185, 0.4805], ["H", "8c", 0.1315, 0.3806, 0.6548], ["H", "8c", 0.1972, 0.0059, 0.0699], ["H", "8c", 0.217, 0.246, 0.8198], ["H", "8c", 0.2176, 0.4272, 0.3706], ["O", "8c", 0.0549, 0.2704, 0.5506], ["O", "8c", 0.1734, 0.1345, 0.4495], ["O", "8c", 0.1967, 0.4726, 0.8355]]}}, "measured": ["Measured at 233 K: a = 5.052 Å, b = 11.724 Å and c = 20.407 Å (Robin et al., Crystal Growth & Design, 2010; COD 4501981). The relaxed volume is 7.7% smaller. In the measured cell, the relaxed fractional coordinates put every atom but H within 0.22 Å of its measured place, and every H within 0.40 Å. A measured place of H is often rough, above all where it was found with X-rays, which hardly see H and put it too near the atom that it is bonded to."], "notes_on_the_results": {"notes": ["DFT reaches this structure both by itself and after a learned potential has taken the relaxation's first steps. No distortion of lower symmetry was looked for, except any that an order of spins or orbitals brings, so the crystal may be unstable against one.", "Its volume ends 8% smaller than in the measured structure from which it began. The calculation leaves out thermal and zero-point expansion.", "The strongest bonds, judged by their lengths, form separate C₁₂H₁₄O₆ groups, and the shortest contact between those is H–O at 1.61 Å. Between atoms other than H it is O–O at 2.61 Å.", "No moments survive from a start with parallel spins.", "The band gap is indirect, from a point near k = (0.56, 0, 0) to a point near k = (0.23, 0.72, 0.08). The least direct gap lies at a point near k = (0.36, 1, 0). Here k is in the reciprocal axes of the conventional cell."]}, "run_times": {"relaxation_and_ground_state": ["The learned potential PET-MAD, first guess at the structure, which DFT may not use (64 atoms): 39 s on 4 vCPUs (AMD EPYC).", "r²SCAN+rVV10 single point, 2 runs (64 atoms, 24 k-points, spin-polarised): 27 to 33 s each on 16 vCPUs (Intel Xeon).", "r²SCAN+rVV10 relaxation, 3 runs (64 atoms): from 25 s (96 k-points, 2 steps) to 40 s (24 k-points, 14 steps) on 16 vCPUs, summing to 96 s.", "r²SCAN+rVV10 single point with band energies, 2 runs (64 atoms, 24 k-points): 26 s (bands at 25 k-points) and 38 s (bands at 40 k-points) on 16 vCPUs (Intel Xeon).", "Together these used 61 vCPU-minutes."]}}